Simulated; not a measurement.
{"formula": "InAsO4·H2O", "space_group": "P-1", "property": "spin–orbit splittings at the band edges", "method": {"name": "r²SCAN with spin–orbit coupling", "program": "dft", "known_error": "In our tests on 11 semiconductors with no atom heavier than tellurium, r²SCAN's split-off energies were typically 5% under the measured ones (in Carrier and Wei, arXiv:cond-mat/0403409), while its gaps are usually too narrow, and its spin splittings have had only one test against measurement (Sakano et al., arXiv:1205.3005)."}, "notes": ["The bands, and so the gap, were made self-consistent with spin–orbit coupling, with no atom moved.", "The crystal has an inversion, which with time reversal keeps every level twofold, so no band's spins are split.", "Coordinates of k are in the reciprocal axes of the conventional cell.", "The remaining notes are on the crystal's structure and ground state.", "The gap in r²SCAN is typically 20 to 30% too narrow, by our tests."], "structure": {"cell": {"a": 5.522, "b": 5.707, "c": 6.715, "alpha": 98.67, "beta": 94.57, "gamma": 107.32}, "sites": [["In", "2i", 0.1328, 0.2271, 0.219], ["H", "2i", 0.3927, 0.8622, 0.2608], ["H", "2i", 0.428, 0.8834, 0.7905], ["As", "2i", 0.2367, 0.3795, 0.7432], ["O", "2i", 0.0557, 0.262, 0.5194], ["O", "2i", 0.1453, 0.1522, 0.889], ["O", "2i", 0.1831, 0.6417, 0.8548], ["O", "2i", 0.4177, 0.0416, 0.2703], ["O", "2i", 0.4459, 0.5661, 0.2607]], "relaxed_in": "r²SCAN", "starting_structure": "a measured one from the Crystallography Open Database"}, "values": {"r²SCAN_gap_without_the_coupling_eV": 3.17, "r²SCAN_gap_with_the_coupling_eV": 3.17, "valence_top_at": "zone-boundary point k = (0.5, 0, −0.5)", "conduction_bottom_at": "Γ", "valence_spin_splitting_meV": 0, "valence_spin_splitting_coefficient_α_eV_Å": 0, "conduction_spin_splitting_meV": 0, "conduction_spin_splitting_coefficient_α_eV_Å": 0}, "ground_state": {"method": "r²SCAN", "program": "dft", "energy_above_hull_meV_per_atom": 0, "magnetic_order": "none"}, "notes_on_the_results": {"notes": ["Without the coupling, neither edge is a threefold level that lies clear of the other bands, so no split-off energy is given."]}, "run_times": {"this_property": ["r²SCAN+SOC single point with band energies (18 atoms, 48 k-points, with a search for the band edges over many further k-points): 17 s on 16 vCPUs (AMD EPYC)."]}}